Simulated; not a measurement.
{"series": "4 layers of WSe₂", "what_changes": "the stacking", "about": "These values are gathered from the members' own records, and the series may have further members that aren't given here. A pair of members is compared in the methods that have both. The methods disagree on it if two put it in opposite orders, each by more than any stated margin, and it's otherwise too close to tell if one is within that margin. Signs are counted likewise. A percentage is null where the mean size is within the margin. Agreement between methods doesn't show that they're right.", "quantities": [{"quantity": "the potential's step, in mV", "methods_and_checks": ["Plane-wave PAW DFT in VASP, for free-standing layers with static nuclei, each in its method's own structure. Any values in HSE06 or the RPA are instead single points on the r²SCAN+rVV10 structures. Each layer's type of structure is assumed, and it may never have been made in that form. A stacking's letters are its planes' sites from the bottom, with capitals for the anions and a space between layers. A step is the electrostatic potential in the vacuum above less that below. r²SCAN+rVV10's steps are 10% off measured ones in bilayers and 20% in thicker stacks, for BN and dichalcogenides. It puts MoS₂'s above those of WS₂, MoSe₂ and WSe₂, where the one study of all four puts it lowest. Binding energies and gaps weren't checked against measurements. "], "members": [{"member": "AbA BaB AbA BaB", "r²SCAN+rVV10": 0.0, "LDA": 0.0, "HSE06-D3(BJ)": -0.1}, {"member": "AbA BaB AcA CaC", "r²SCAN+rVV10": -49.3, "LDA": -65.1, "HSE06-D3(BJ)": -46.5}, {"member": "AbA BcB AbA BaB", "r²SCAN+rVV10": 0.6, "LDA": -1.0, "HSE06-D3(BJ)": 0.4}, {"member": "AbA BcB AbA BcB", "r²SCAN+rVV10": -47.1, "LDA": -67.3, "HSE06-D3(BJ)": -44.2}, {"member": "AbA BcB CaC AbA", "r²SCAN+rVV10": -143.6, "LDA": -198.3, "HSE06-D3(BJ)": -135.1}, {"member": "AbA BcB CaC AcA", "r²SCAN+rVV10": -96.8, "LDA": -131.7, "HSE06-D3(BJ)": -91.2}, {"member": "AbA BcB CaC BcB", "r²SCAN+rVV10": -48.3, "LDA": -65.6, "HSE06-D3(BJ)": -45.5}, {"member": "AbA BcB CbC AcA", "r²SCAN+rVV10": 0.0, "LDA": 0.0, "HSE06-D3(BJ)": -0.1}, {"member": "AbA BcB CbC BaB", "r²SCAN+rVV10": -96.1, "LDA": -132.4, "HSE06-D3(BJ)": -90.3}, {"member": "AbA BcB CbC BcB", "r²SCAN+rVV10": -48.5, "LDA": -66.2, "HSE06-D3(BJ)": -45.7}, {"member": "AbA CaC AbA BaB", "r²SCAN+rVV10": -0.4, "LDA": 0.9, "HSE06-D3(BJ)": -0.6}, {"member": "AbA CaC AbA BcB", "r²SCAN+rVV10": -48.1, "LDA": -65.5, "HSE06-D3(BJ)": -45.3}, {"member": "AbA CaC AcA CaC", "r²SCAN+rVV10": 48.8, "LDA": 66.1, "HSE06-D3(BJ)": 45.9}, {"member": "AbA CaC AcA CbC", "r²SCAN+rVV10": 0.0, "LDA": 0.0, "HSE06-D3(BJ)": 0.1}, {"member": "AbA CaC BcB CbC", "r²SCAN+rVV10": 97.4, "LDA": 131.6, "HSE06-D3(BJ)": 91.7}], "agreement": {"margin": 2.0, "all methods": {"on_each_member's_sign": {"agree": 10, "disagree": 0, "too_close_to_tell": 5}, "on_each_pair's_order": {"agree": 84, "disagree": 1, "too_close_to_tell": 20}}, "LDA against r²SCAN+rVV10": {"on_each_member's_sign": {"agree": 10, "disagree": 0, "too_close_to_tell": 5}, "on_each_pair's_order": {"agree": 84, "disagree": 1, "too_close_to_tell": 20}, "mean_difference": -10.9, "mean_absolute_difference_as_percent_of_the_mean_size": 37.1, "mean_absolute_difference_in_changes_between_members_as_percent_of_their_mean_size": 37.1}, "HSE06-D3(BJ) against r²SCAN+rVV10": {"on_each_member's_sign": {"agree": 10, "disagree": 0, "too_close_to_tell": 5}, "on_each_pair's_order": {"agree": 85, "disagree": 0, "too_close_to_tell": 20}, "mean_difference": 1.66, "mean_absolute_difference_as_percent_of_the_mean_size": 6.0, "mean_absolute_difference_in_changes_between_members_as_percent_of_their_mean_size": 6.0}}}, {"quantity": "the binding energy per interface, in meV/Å²"}, {"quantity": "the gap, in eV", "methods_and_checks": ["Plane-wave PAW DFT in VASP, for free-standing layers with static nuclei, each in its method's own structure. Any values in HSE06 or the RPA are instead single points on the r²SCAN+rVV10 structures. Each layer's type of structure is assumed, and it may never have been made in that form. A stacking's letters are its planes' sites from the bottom, with capitals for the anions and a space between layers. A step is the electrostatic potential in the vacuum above less that below. r²SCAN+rVV10's steps are 10% off measured ones in bilayers and 20% in thicker stacks, for BN and dichalcogenides. It puts MoS₂'s above those of WS₂, MoSe₂ and WSe₂, where the one study of all four puts it lowest. Binding energies and gaps weren't checked against measurements. "], "members": [{"member": "AbA BaB AbA BaB", "r²SCAN+rVV10": 1.252, "LDA": 0.981, "HSE06": 1.644}, {"member": "AbA BaB AcA CaC", "r²SCAN+rVV10": 1.262, "LDA": 0.988, "HSE06": 1.657}, {"member": "AbA BcB AbA BaB", "r²SCAN+rVV10": 1.275, "LDA": 1.001, "HSE06": 1.671}, {"member": "AbA BcB AbA BcB", "r²SCAN+rVV10": 1.297, "LDA": 1.024, "HSE06": 1.693}, {"member": "AbA BcB CaC AbA", "r²SCAN+rVV10": 1.281, "LDA": 0.997, "HSE06": 1.679}, {"member": "AbA BcB CaC AcA", "r²SCAN+rVV10": 1.277, "LDA": 0.999, "HSE06": 1.673}, {"member": "AbA BcB CaC BcB", "r²SCAN+rVV10": 1.29, "LDA": 1.012, "HSE06": 1.687}, {"member": "AbA BcB CbC AcA", "r²SCAN+rVV10": 1.278, "LDA": 1.003, "HSE06": 1.673}, {"member": "AbA BcB CbC BaB", "r²SCAN+rVV10": 1.275, "LDA": 1.0, "HSE06": 1.67}, {"member": "AbA BcB CbC BcB", "r²SCAN+rVV10": 1.264, "LDA": 0.991, "HSE06": 1.657}, {"member": "AbA CaC AbA BaB", "r²SCAN+rVV10": 1.283, "LDA": 1.01, "HSE06": 1.678}, {"member": "AbA CaC AbA BcB", "r²SCAN+rVV10": 1.292, "LDA": 1.015, "HSE06": 1.689}, {"member": "AbA CaC AcA CaC", "r²SCAN+rVV10": 1.26, "LDA": 0.988, "HSE06": 1.653}, {"member": "AbA CaC AcA CbC", "r²SCAN+rVV10": 1.275, "LDA": 1.003, "HSE06": 1.67}, {"member": "AbA CaC BcB CbC", "r²SCAN+rVV10": 1.265, "LDA": 0.986, "HSE06": 1.662}], "agreement": {"margin": 0.01, "all methods": {"on_each_member's_sign": {"agree": 15, "disagree": 0}, "on_each_pair's_order": {"agree": 9, "disagree": 44, "too_close_to_tell": 52}}, "LDA against r²SCAN+rVV10": {"on_each_member's_sign": {"agree": 15, "disagree": 0}, "on_each_pair's_order": {"agree": 57, "disagree": 0, "too_close_to_tell": 48}, "mean_difference": -0.275, "mean_absolute_difference_as_percent_of_the_mean_size": 21.6, "mean_absolute_difference_in_changes_between_members_as_percent_of_their_mean_size": 25.7}, "HSE06 against r²SCAN+rVV10": {"on_each_member's_sign": {"agree": 15, "disagree": 0}, "on_each_pair's_order": {"agree": 66, "disagree": 0, "too_close_to_tell": 39}, "mean_difference": 0.395, "mean_absolute_difference_as_percent_of_the_mean_size": 31.0, "mean_absolute_difference_in_changes_between_members_as_percent_of_their_mean_size": 12.8}}}]}